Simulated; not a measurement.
{"formula": "AuGeSb", "space_group": "C2", "property": "electric field gradients and quadrupole couplings", "method": {"name": "r²SCAN+rVV10", "program": "dft", "known_error": "These runs use's own PAW data, which differ from the ground state's."}, "notes": ["The gradients are for atoms at rest. Vzz is the tensor's principal value of largest size. A coupling is the size of eQVzz/h, for the isotope's tabulated quadrupole moment Q (Stone, IAEA, INDC(NDS)-0833, 2021).", "Spin–orbit coupling is left out, which can move the gradients at and beside Au and Sb. In our tests it moved some heavy elements' by next to nothing, and Bi's in Bi₂Se₃ by over half."], "caution": "Some of these results are doubtful; see the notes after them.", "structure": {"cell": {"a": 7.519, "b": 6.579, "c": 6.629, "beta": 117.12}, "sites": [["Au", "4c", 0.2473, 0, 0.2657], ["Ge", "4c", 0.1841, 0.8504, 0.5726], ["Sb", "4c", 0.2107, 0.6232, 0.0974]], "relaxed_in": "r²SCAN+rVV10", "starting_structure": "a guess, made by putting other elements into another crystal's structure, and relaxing or resizing it with learned potentials"}, "values": {"sites": {"Au": {"Vzz_1e21_V_per_m2": 39.4, "asymmetry": 0.08, "Vzz_axis": "at 84° to its shortest bond (to Ge)", "isotope": "197Au", "quadrupole_coupling_size_MHz": 521, "highest_NQR_line_MHz": 261}, "Ge": {"Vzz_1e21_V_per_m2": 6.6, "asymmetry": 0.25, "isotope": "73Ge", "quadrupole_coupling_size_MHz": 31.3, "highest_NQR_line_MHz": 5.19}, "Sb": {"Vzz_1e21_V_per_m2": 11.2, "asymmetry": 0.32, "isotope": "121Sb", "quadrupole_coupling_size_MHz": 147, "highest_NQR_line_MHz": 43.3}}}, "ground_state": {"method": "r²SCAN+rVV10", "program": "dft", "energy_above_hull_meV_per_atom": 7, "magnetic_order": "none"}, "notes_on_the_results": {"notes": ["Among the atoms of Au, Vzz lies along 2 different directions.", "By Löwdin's projections in the DFT code, Au's d orbitals hold 9.57 electrons, and dxy + dx²−y² − (dxz + dyz)/2 − dz² is −0.25, with z along the axis of Vzz. These counts move charge from anions to cations, so they compare only between sites with like neighbours, and to about 0.03 electron. A positive imbalance makes Vzz more positive, but uneven p orbitals, which aren't counted, often outweigh it.", "The gradient at Au is less sure than the known error says. Those of linear gold(I) were 11 to 38% too small, and those of square-planar gold(III) up to 1.9 mm/s off, most of all where the measured one is near zero.", "At Ge and Sb, a coarser mesh of k-points may change the gradient by up to a quarter, or by 0.04 × 10²¹ V/m² where it is small.", "The remaining notes are on the crystal's structure and ground state.", "The ground state's bands, in r²SCAN+rVV10, touch or overlap only slightly, and that functional can close a real gap."]}, "run_times": {"this_property": ["r²SCAN+rVV10 single point with electric field gradients (6 atoms, 2,793 k-points): 34 s on 16 vCPUs (Intel Xeon).", "r²SCAN+rVV10 single point with electric field gradients on a coarser k-mesh as a check (6 atoms, 1,400 k-points): 2.4 min on 4 vCPUs (Intel Xeon).", "r²SCAN+rVV10 single point (6 atoms, 600 k-points): 18 s on 16 vCPUs (AMD EPYC).", "Together these used 23 vCPU-minutes."]}}